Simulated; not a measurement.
{"formula": "LuAlO3", "space_group": "Imma", "property": "refractive index and optical absorption", "method": {"name": "r²SCAN by independent particles, moved to HSE06's gap, without excitons, local fields, phonons or spin–orbit coupling", "program": "dft", "known_error": "In our tests on 54 crystals with direct gaps over 1.2 eV, it missed the refractive index measured below the gap by 3% on average, while Abbe numbers were about a quarter too high, and absorption near the edge was often only half the measured."}, "notes": ["r²SCAN puts lutetium's filled 4f level too high, so it may form the valence top here or mix into it, where a real crystal's doesn't.", "The onsets share the error of HSE06's gap. In our tests on 19 crystals other than halides to which it gave over 6 eV, HSE06 missed the measured gap, mostly an edge of absorption, by 0.65 eV on average, and was usually too narrow.", "The remaining notes are on the crystal's structure and ground state.", "The gap in r²SCAN is typically 20 to 30% too narrow, by our tests."], "caution": "The crystal's structure or ground state is in some doubt; see the notes after the results.", "values": {"refractive_index_at_long_wavelengths": 1.93, "electronic_permittivity": 3.73, "refractive_index_at_589_nm": 1.95, "refractive_index_at_589_nm_by_polarisation": {"along a": 1.96, "along b": 1.92, "along c": 1.98}, "birefringence_at_long_wavelengths": 0.051, "birefringence_at_589_nm": 0.053, "abbe_number": 62, "onset_of_direct_absorption_at_1_per_μm_eV": 6.83, "onset_above_band_gap_eV": 0.54, "onset_of_direct_absorption_at_10_per_μm_eV": 7.61, "direct_absorption_at_589_nm_per_μm": 0, "efficiency_of_an_ideal_solar_cell_0.5_μm_thick_by_direct_absorption_percent": 0.0}, "measured": ["Measured on LuAlO3 (Pnma): refractive index 1.94 (298 K, Ce-activated).", "Measured on LuAlO3 (Pnma): refractive index 1.94 (single crystal, at 365 nm, Ce-activated)."], "structure": {"cell": {"a": 5.167, "b": 7.413, "c": 5.179}, "sites": [["Lu", "4e", 0, 0.25, 0.48], ["Al", "4a", 0, 0, 0], ["O", "4e", 0, 0.25, 0.8997], ["O", "8g", 0.25, 0.0557, 0.25]], "relaxed_in": "r²SCAN", "starting_structure": "a guess, made by putting other elements into another crystal's structure, and relaxing or resizing it with learned potentials"}, "ground_state": {"method": "r²SCAN", "program": "dft", "energy_above_hull_meV_per_atom": 57, "magnetic_order": "none"}, "notes_on_the_results": {"notes": ["Every transition is moved up by 1.08 eV, which makes the least direct gap 6.29 eV, as in HSE06. That is also its band gap.", "The transition across r²SCAN's least direct gap, at Γ, is weak: its Kane energy 2|p|²/m is 0.05 eV, as a mean over polarisations (0.15 along a, 0.00 along b and 0.00 along c). The first transition at that point whose mean Kane energy is 1 eV or more lies 0.55 eV higher.", "Direct absorption that is under 1 per μm, but can still matter in a thick piece, begins at the least direct gap of 6.29 eV.", "Some polarisation reaches 1 per μm at 6.72 eV, and at 7.77 eV all of them do, a spread of 1.05 eV. By axis, it is first reached at 6.72 eV along a, 7.77 eV along b and 7.12 eV along c.", "Up to 13 eV, the mean ε₂, smoothed, has a peak of 8.1 at 9.8 eV.", "The remaining notes are on the crystal's structure and ground state.", "Another structure of this formula, one from the Materials Project in space group Pnma, lies 50 meV per atom below the crystal."]}, "run_times": {"this_property": ["HSE06 single point with band energies (10 atoms, 48 k-points, bands at 2 k-points): 10 s on 16 vCPUs (AMD EPYC).", "r²SCAN single point with independent-particle optics, 2 runs (10 atoms, 180 k-points): 12 s (1 k-point for the optics, 28 empty bands) and 2.1 min (35 empty bands) on 4 vCPUs (AMD EPYC).", "Together these used 12 vCPU-minutes."]}}